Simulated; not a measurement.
{"formula": "HoAgZrS4", "space_group": "Imma", "property": "relaxed structure and formation energy", "method": {"name": "r²SCAN", "program": "our DFT code", "known_error": "On compounds of trivalent lanthanides with 4f in the core in our tests, it missed measured volumes by 1.5% and five formation enthalpies by 0.1 eV per atom on average. Its competing phases and elements may have used any of our builds. Put on one zero, their energies agreed within 0.13 meV per atom in nine of ten, but about one magnetic run in fifty ended in another state."}, "notes": ["A learned potential took the relaxation's first steps, and DFT finished it. No distortion of lower symmetry was looked for, except any that an order of spins or orbitals brings, so the crystal may be unstable against one.", "The hull is built from a list of measured and predicted phases of these elements, in the same method. Most of those were relaxed by a learned potential and then loosely by DFT, which in a few left the potential's cell as it was.", "A label such as S1 counts that element's sites, in the structure's order.", "Our list of phases has no other structure of this formula, so none was compared.", "Ho is calculated as trivalent, with its 4f electrons held in the core, so their moment and levels are left out. Its PAW file is pslibrary's, regenerated with an added f projector that was set by agreement with VASP.", "Holding 4f in the core leaves false steps in formation energy from one lanthanide to the next. The energy above the hull mostly cancels these steps. A frozen 4f shell overstates the lanthanides' contraction. In our r²SCAN tests against measured cells, insulators' volumes were typically 2% too large with Pr or Nd and 1 to 2% too small with Dy to Tm, against 0.5% too large with Y, La or Lu.", "r²SCAN puts Cu's and Ag's filled d levels too high, so such a compound's gap is typically 0.6 to 1.1 eV too narrow, and can close."], "structure": {"cell": {"a": 7.616, "b": 7.859, "c": 10.983}, "sites": [["Ag", "4e", 0, 0.25, 0.6276], ["Ho", "4a", 0, 0, 0], ["Zr", "4c", 0.25, 0.25, 0.25], ["S", "8h", 0, 0.0249, 0.2478], ["S", "8i", 0.2414, 0.25, 0.0173]], "relaxed_in": "r²SCAN", "before_relaxation": {"source": "a calculated one from the Alexandria database", "space_group": "Imma", "cell": {"a": 7.641, "b": 7.913, "c": 11.033}, "sites": [["Ag", "4e", 0, 0.25, 0.6275], ["Ho", "4a", 0, 0, 0], ["Zr", "4c", 0.25, 0.25, 0.25], ["S", "8h", 0, 0.025, 0.2479], ["S", "8i", 0.2408, 0.25, 0.0172]]}}, "values": {"formation_energy_eV_per_atom": -1.684, "energy_above_hull_meV_per_atom": 0, "band_gap_eV": 0.88, "gap_is_direct": true, "least_direct_gap_eV": 0.88, "density_g_per_cm3": 4.97, "volume_Å3_per_atom": 23.48, "magnetic_order_without_4f_moments": "none", "dimensions_of_bonding": 3, "is_polar": false, "nearest_neighbours_Å": {"Ag–S": 2.53, "Zr–S": 2.56, "Ho–S": 2.7}, "neighbours": {"Ag": "4 S (2 at 2.53 and 2 at 2.56 Å) [AgS₄ tetrahedron, angles 102 to 115°]", "Ho": "6 S (4 at 2.70 and 2 at 2.73 Å) [HoS₆ octahedron, angles 83 to 97°]", "Zr": "6 S (2 at 2.56 and 4 at 2.60 Å) [ZrS₆ octahedron, angles 86 to 94°]", "S1": "1 Ag at 2.56 Å, 2 Zr at 2.60 Å and 1 Ho at 2.73 Å", "S2": "1 Ag at 2.53 Å, 1 Zr at 2.56 Å and 2 Ho at 2.70 Å"}, "shortest_distances_of_other_pairs_Å": {"Zr–Zr": 3.81, "Ho–Zr": 3.88, "Ho–Ho": 3.93}, "lowest_mixture_of_other_formulas": [{"formula": "HoAgS2", "space_group": "P-42_1m", "share_of_atoms": 0.571, "formation_energy_eV_per_atom": -1.566, "structure_is_by_analogy": true}, {"formula": "ZrS2", "space_group": "P-3m1", "share_of_atoms": 0.429, "formation_energy_eV_per_atom": -1.793, "structure_is_from": "the Materials Project"}], "energy_above_that_mixture_meV_per_atom": -21}, "notes_on_the_results": {"notes": ["Through its 4 S, Ag shares corners with 6 Ho and 6 Zr. Through its 6 S, Ho shares edges with 2 Ho and 4 Zr, and corners with 6 Ag. Through its 6 S, Zr shares edges with 4 Ho and 2 Zr, and corners with 6 Ag.", "The formation energy is relative to fcc Ag, hcp Ho (taken without spin, though weak 5d moments would lower that metal by about 20 meV per atom in r²SCAN with 4f frozen), ω-Zr (lower in r²SCAN than its usual form) and orthorhombic S₈.", "The relaxed crystal is itself among the listed phases, one from Alexandria.", "No moments survive from a start with parallel spins.", "The band gap is direct, at Γ."]}, "run_times": {"relaxation_and_ground_state": ["The learned potential PET-OMat, first guess at the structure, which DFT may not use (14 atoms): 7 s on 4 vCPUs (AMD EPYC).", "Our DFT code, r²SCAN single point, 3 runs (14 atoms): from 23 s (3×3×3 k-mesh, spin-polarised) to 33 s (128 k-points) on 4 vCPUs (Intel Xeon), summing to 87 s.", "Our DFT code, r²SCAN relaxation (14 atoms, 72 k-points, 5 steps): 5 s on 16 vCPUs (AMD EPYC).", "Our DFT code, r²SCAN single point with band energies (14 atoms, 72 k-points, bands at 92 k-points): 18 s on 16 vCPUs (Intel Xeon).", "Our DFT code, r²SCAN single point with band energies (14 atoms, 72 k-points, bands at 4 k-points): 16 s on 4 vCPUs (Intel Xeon).", "Together these used 13 vCPU-minutes."]}}